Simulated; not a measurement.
{"property": "hyperfine couplings of a paramagnetic defect, as ESR and ENDOR would see them", "host": "β-Ga₂O₃", "formula": "Ga2O3", "defect": "Mg on a site of Ga", "symbol": "Mg_Ga", "charge": 1, "spin_S": "1", "lies_on": "site 2 of Ga's 2 kinds (6 O at a mean 2.00 Å in the crystal)", "method": "Every coupling is calculated by DFT, and not measured, in the plane-wave PAW program VASP 6.6.1 (a patched build), with the tensors as in Szász, Hornos, Marsman and Gali (Phys. Rev. B 88, 075202). Each is under its method's name: the screened hybrid HSE06; DD-PBE0, an unscreened hybrid with a share of 1/ε∞ = 0.265 of exact exchange (with ε∞ from r²SCAN in our DFT code); the meta-GGA r²SCAN; or the GGA PBEsol. With less exact exchange a trapped carrier tends to spread further. The cell has 170 sites, on r²SCAN's lattice from our DFT code, with the Γ point alone, a cutoff of 405 eV and the PAW files Ga_d_GW, Mg_pv and O. The starting structure and the spin came from an earlier search over sites, shapes and spins, in r²SCAN and HSE06 in our DFT code. HSE06 relaxed it at that spin, aiming at forces under 0.05 eV/Å. Each method was then made self-consistent at that one structure and spin, from HSE06's orbitals. The contact term includes VASP's perturbative term for the core's polarisation at O, which VASP finds with a GGA's potential in every method. It leaves out the frozen core's polarisation at Ga and Mg. No zero-field splitting is given, since this method can't give one for spins on heavier atoms or on separate anions. The calculation is scalar-relativistic, with no spin–orbit coupling, and so has no g shift and no orbital term. It has no vibrations either. Nuclear spins, moments and abundances are from EasySpin's table, after Stone (IAEA INDC(NDS)-0658 and 0650).", "lab_check": "For nuclei other than transition-metal guests' own, the method passed its check against 73 measured couplings of 45 centres: HSE06's median error in a coupling's size was 7%, with 65 within 30%. DD-PBE0's was 7%, r²SCAN's 10% and PBEsol's 19%. HSE06's median error in 16 measured quadrupole couplings' sizes was 8%, and 58 of 71 centres had the point group of their source's model. Signs weren't checked, and many of the measured values were read from abstracts or from others' tables. Another 8 measured centres have no finished calculation.", "known_error": "In tests in HSE06 on a few centres, the largest coupling of the atom with the most spin changed by up to 7% in a cell twice as large (5 centres, in SiC, AlN, Si₃N₄ and HfO₂), by up to 3% with a higher cutoff and finer grids (9 centres), and by under 1% when relaxed further (10). In the first two of those tests, weaker couplings changed by up to 11% and 6%. All of those were at the Γ point. For five more centres in smaller cells of InGaZnO₄, In₂O₃ and ZnO, three of them at a mean-value point, the higher cutoff and finer grids changed none by over 4%. In narrower gaps the spin reaches further, and the errors are larger: for Se⁺ in Si, in PBEsol, 512 sites on a mesh changed the nearest Si's coupling by about 20%, and a weaker one by over a factor of two. Each PAW file was tested on a few small radicals or free ions, against all-electron X2C in PySCF in the same functional, with the coupling's operator by our own code. Each isotope below has VASP's error in a for the worst test with s-like spin, and for the worst with pure p or d spin, whose a comes from polarisation alone, where there was such a test. Those errors are percentages of the all-electron HSE06 value, and a positive one lies on the side away from zero. With p or d spin, much of r²SCAN's and PBEsol's difference from HSE06 in a is this error in the core's treatment, so b and the atoms' spins compare the functionals more fairly. The field gradients weren't tested in that way. Quadrupole couplings of B, Zn, Ga, Ge and In may be somewhat off. Searching 61 defects again, with three times the random moves, found a lower state at 7 of their 183 stable charges (4%).", "definitions": "Couplings are for H = S·A·I, with the state's whole spin S, and include the sign of the isotope's magnetic moment. The isotropic part a is the contact term. The axial part b is half of the dipolar principal value of largest size, so an axial tensor has a + 2b along its axis and a − b across it. At g = 2, 28.0 MHz splits a line by 1 mT. Vzz is the electric field gradient's principal value of largest size, and η is |Vxx − Vyy|/|Vzz|. In the methods other than HSE06, b and Vzz are from the principal values whose axes lie nearest to HSE06's. An atom's spin is the net spin, in electrons, of all the space that is nearer to it than to any other atom, so a vacancy's is shared among its neighbours. The parts by angular momentum are those within its PAW sphere, which misses much of a diffuse orbital and can take in some of a neighbour's. Places are in Å from the defect's middle. They and the axes are in the Cartesian frame of the primitive cell below. A small v is a vacancy.", "structure_in_HSE06": {"in_words": "One Mg lies on a 6-fold site of Ga, with 6 O at 1.99 to 2.15 Å.", "atoms_as_element_x_y_z_spin": ["Mg 0.00 0.00 0.00 -0.01", "O 0.29 1.51 -1.27 0.01", "O 1.92 -0.09 0.61 0.01", "O -0.18 1.53 1.35 0.00", "O -2.06 -0.07 -0.25 0.57", "O -0.18 -1.66 1.29 0.00", "O 0.24 -1.65 -1.35 0.88", "O -2.46 -0.06 2.07 0.39"]}, "spin_on_all_atoms_by_element": {"HSE06": {"Ga": -0.04, "Mg": -0.01, "O": 2.05}, "DD-PBE0": {"Ga": -0.04, "Mg": -0.01, "O": 2.05}, "r²SCAN": {"Ga": -0.05, "Mg": -0.01, "O": 2.06}, "PBEsol": {"Ga": -0.03, "Mg": -0.01, "O": 2.04}}, "isotopes": {"²⁵Mg": {"I": "5/2", "γ/2π_MHz/T": -2.608, "Q_barn": 0.199, "natural_abundance_percent": 10.0, "tests_on_radicals": {"with s-like spin": {"all_electron_a_in_HSE06_MHz": -177, "VASP's_error_percent": {"HSE06": 0, "r²SCAN": -6, "PBEsol": 0}}, "VASP's_error_in_b_in_HSE06_percent": 1}}, "¹⁷O": {"I": "5/2", "γ/2π_MHz/T": -5.774, "Q_barn": -0.0256, "natural_abundance_percent": 0.038, "tests_on_radicals": {"with s-like spin": {"all_electron_a_in_HSE06_MHz": -275, "VASP's_error_percent": {"HSE06": 3, "r²SCAN": 15, "PBEsol": 6}}, "with pure p spin": {"all_electron_a_in_HSE06_MHz": -58.8, "VASP's_error_percent": {"HSE06": 5, "r²SCAN": 69, "PBEsol": 19}}, "VASP's_error_in_b_in_HSE06_percent": 2}}, "⁶⁹Ga": {"I": "3/2", "γ/2π_MHz/T": 10.248, "Q_barn": 0.171, "natural_abundance_percent": 60.108, "tests_on_radicals": {"with s-like spin": {"all_electron_a_in_HSE06_MHz": 1783, "VASP's_error_percent": {"HSE06": -1, "r²SCAN": -3, "PBEsol": 0}}, "with pure p spin": {"all_electron_a_in_HSE06_MHz": -310, "VASP's_error_percent": {"HSE06": 22, "r²SCAN": 31, "PBEsol": 5}}, "VASP's_error_in_b_in_HSE06_percent": -2}}}, "about_the_shells": "No symmetry was imposed on the runs. The approximate point group has those of the crystal's operations that keep the nearby atoms within 0.07 Å (0.2 Å in a flexible network, if its bonds match), and the main spins and their couplings within 15%, in HSE06 or on a mesh if one was run. Spins and tensors are averaged over it, since the supercell and its k-point often have less symmetry than the defect. Where they split like nuclei by more than that, the group found is too low. A shell is the nuclei of one element that lie about as far from the defect's middle and whose principal values match within about 5% of the largest, by symmetry or by chance. Its values are their mean, and its place, neighbours and axis are those of one of them. Only the defect's own atoms, those with the most spin and the most strongly coupled are given, and none that lies nearly as close to the defect's image in the next cell. The values are for one frozen structure, whose spin can be gathered on fewer atoms than ESR finds. A real centre that hops or tunnels between like distortions shows their average, and one on another of the host's sites may differ.", "approximate_point_group": "C1", "shells": [{"nucleus": "²⁵Mg", "count": 1, "role": "the defect's own", "place_Å": "0.00 0.00 0.00", "from_the_nearest_atom_with_the_most_spin_Å": 2.15, "neighbours": "6 O at 1.99 to 2.15 Å", "spin_on_each_atom": {"HSE06": -0.006, "DD-PBE0": -0.006, "r²SCAN": -0.007, "PBEsol": -0.005}, "spin_in_its_sphere_in_HSE06": {"s": -0.001, "p": -0.002, "d": -0.001}, "isotropic_a_MHz": {"HSE06": 1.61, "DD-PBE0": 1.59, "r²SCAN": 1.6, "PBEsol": 1.44}, "axial_b_MHz": {"HSE06": 0.12, "DD-PBE0": 0.12, "r²SCAN": 0.08, "PBEsol": 0.07}, "principal_values_in_HSE06_MHz": [1.84, 1.55, 1.43], "axis_of_b_in_HSE06": "0.04 -0.64 0.77", "quadrupole_coupling_eQVzz/h_MHz": {"HSE06": 5.78, "DD-PBE0": 5.78, "r²SCAN": 5.2, "PBEsol": 4.12}, "η_in_HSE06": 0.67}, {"nucleus": "¹⁷O", "count": 1, "role": "the one with the most spin in HSE06", "place_Å": "0.24 -1.65 -1.35", "neighbours": "2 Ga at 1.92 to 2.09 Å and 1 Mg at 2.15 Å", "spin_on_each_atom": {"HSE06": 0.884, "DD-PBE0": 0.894, "r²SCAN": 0.746, "PBEsol": 0.539}, "spin_in_its_sphere_in_HSE06": {"s": 0.013, "p": 0.7}, "isotropic_a_MHz": {"HSE06": -25.9, "DD-PBE0": -26.6, "r²SCAN": -45.5, "PBEsol": -10.5}, "core's_part_of_a_in_HSE06_MHz": 55.3, "axial_b_MHz": {"HSE06": -64.9, "DD-PBE0": -65.6, "r²SCAN": -55.5, "PBEsol": -38.4}, "principal_values_in_HSE06_MHz": [-156, 39.4, 38.7], "axis_of_b_in_HSE06": "1.00 0.03 -0.05", "quadrupole_coupling_eQVzz/h_MHz": {"HSE06": -14.2, "DD-PBE0": -14.5, "r²SCAN": -11.4, "PBEsol": -6.37}, "η_in_HSE06": 0.38}, {"nucleus": "¹⁷O", "count": 1, "place_Å": "-2.06 -0.07 -0.25", "from_the_nearest_atom_with_the_most_spin_Å": 3.0, "neighbours": "2 Ga at 1.90 Å and 1 Mg at 2.07 Å", "spin_on_each_atom": {"HSE06": 0.566, "DD-PBE0": 0.574, "r²SCAN": 0.508, "PBEsol": 0.445}, "spin_in_its_sphere_in_HSE06": {"s": 0.013, "p": 0.479}, "isotropic_a_MHz": {"HSE06": -36.3, "DD-PBE0": -37.2, "r²SCAN": -43.8, "PBEsol": -18.6}, "core's_part_of_a_in_HSE06_MHz": 38.9, "axial_b_MHz": {"HSE06": -44.7, "DD-PBE0": -45.4, "r²SCAN": -40.0, "PBEsol": -33.9}, "principal_values_in_HSE06_MHz": [-126, 9.26, 7.67], "axis_of_b_in_HSE06": "-0.23 -0.01 0.97", "quadrupole_coupling_eQVzz/h_MHz": {"HSE06": -6.72, "DD-PBE0": -6.93, "r²SCAN": -5.25, "PBEsol": -3.49}, "η_in_HSE06": 0.48}, {"nucleus": "¹⁷O", "count": 1, "place_Å": "-2.46 -0.06 2.07", "from_the_nearest_atom_with_the_most_spin_Å": 4.64, "neighbours": "3 Ga at 1.90 to 2.05 Å", "spin_on_each_atom": {"HSE06": 0.391, "DD-PBE0": 0.39, "r²SCAN": 0.366, "PBEsol": 0.325}, "spin_in_its_sphere_in_HSE06": {"s": 0.011, "p": 0.338}, "isotropic_a_MHz": {"HSE06": -35.3, "DD-PBE0": -35.9, "r²SCAN": -38.1, "PBEsol": -20.1}, "core's_part_of_a_in_HSE06_MHz": 27.6, "axial_b_MHz": {"HSE06": -32.1, "DD-PBE0": -32.1, "r²SCAN": -29.7, "PBEsol": -25.5}, "principal_values_in_HSE06_MHz": [-99.5, -3.26, -3.17], "axis_of_b_in_HSE06": "-0.22 0.00 0.97", "quadrupole_coupling_eQVzz/h_MHz": {"HSE06": -2.63, "DD-PBE0": -2.64, "r²SCAN": -1.87, "PBEsol": -0.78}, "η_in_HSE06": 0.2}, {"nucleus": "⁶⁹Ga", "count": 1, "place_Å": "-0.21 -1.59 -3.22", "from_the_nearest_atom_with_the_most_spin_Å": 1.92, "neighbours": "4 O at 1.81 to 1.92 Å", "spin_on_each_atom": {"HSE06": -0.006, "DD-PBE0": -0.006, "r²SCAN": -0.007, "PBEsol": -0.004}, "spin_in_its_sphere_in_HSE06": {"s": -0.005, "p": -0.01, "d": 0.005}, "isotropic_a_MHz": {"HSE06": -39.2, "DD-PBE0": -38.8, "r²SCAN": -41.6, "PBEsol": -33.6}, "axial_b_MHz": {"HSE06": 1.05, "DD-PBE0": 1.08, "r²SCAN": 0.86, "PBEsol": 0.8}, "principal_values_in_HSE06_MHz": [-41.0, -39.4, -37.1], "axis_of_b_in_HSE06": "-0.58 0.01 0.82", "quadrupole_coupling_eQVzz/h_MHz": {"HSE06": 37.3, "DD-PBE0": 37.7, "r²SCAN": 32.6, "PBEsol": 27.8}, "η_in_HSE06": 0.09}, {"nucleus": "⁶⁹Ga", "count": 1, "place_Å": "-3.03 -1.63 -0.71", "from_the_nearest_atom_with_the_most_spin_Å": 3.34, "neighbours": "4 O at 1.81 to 1.90 Å", "spin_on_each_atom": {"HSE06": -0.006, "DD-PBE0": -0.006, "r²SCAN": -0.006, "PBEsol": -0.003}, "spin_in_its_sphere_in_HSE06": {"s": -0.003, "p": -0.007, "d": 0.003}, "isotropic_a_MHz": {"HSE06": -29.4, "DD-PBE0": -29.4, "r²SCAN": -31.6, "PBEsol": -26.5}, "axial_b_MHz": {"HSE06": -0.51, "DD-PBE0": -0.51, "r²SCAN": -0.64, "PBEsol": -0.65}, "principal_values_in_HSE06_MHz": [-30.4, -29.1, -28.7], "axis_of_b_in_HSE06": "-0.15 0.99 -0.08", "quadrupole_coupling_eQVzz/h_MHz": {"HSE06": -28.2, "DD-PBE0": -28.4, "r²SCAN": -26.3, "PBEsol": -25.0}, "η_in_HSE06": 1.0}, {"nucleus": "⁶⁹Ga", "count": 1, "place_Å": "-3.01 1.51 -0.70", "from_the_nearest_atom_with_the_most_spin_Å": 4.58, "neighbours": "4 O at 1.81 to 1.90 Å", "spin_on_each_atom": {"HSE06": -0.005, "DD-PBE0": -0.005, "r²SCAN": -0.005, "PBEsol": -0.003}, "spin_in_its_sphere_in_HSE06": {"s": -0.003, "p": -0.006, "d": 0.003}, "isotropic_a_MHz": {"HSE06": -27.7, "DD-PBE0": -27.6, "r²SCAN": -29.6, "PBEsol": -24.7}, "axial_b_MHz": {"HSE06": -0.35, "DD-PBE0": -0.35, "r²SCAN": -0.48, "PBEsol": -0.57}, "principal_values_in_HSE06_MHz": [-28.4, -27.5, -27.2], "axis_of_b_in_HSE06": "0.36 0.93 0.11", "quadrupole_coupling_eQVzz/h_MHz": {"HSE06": 31.3, "DD-PBE0": 31.6, "r²SCAN": 28.6, "PBEsol": 26.5}, "η_in_HSE06": 0.56}, {"nucleus": "⁶⁹Ga", "count": 2, "place_Å": "-1.50 -1.63 2.58", "from_the_nearest_atom_with_the_most_spin_Å": 4.3, "neighbours": "4 O at 1.82 to 1.90 Å", "spin_on_each_atom": {"HSE06": -0.004, "DD-PBE0": -0.004, "r²SCAN": -0.004, "PBEsol": -0.002}, "spin_in_its_sphere_in_HSE06": {"s": -0.002, "p": -0.004, "d": 0.002}, "isotropic_a_MHz": {"HSE06": -21.0, "DD-PBE0": -20.8, "r²SCAN": -23.1, "PBEsol": -18.2}, "axial_b_MHz": {"HSE06": 0.35, "DD-PBE0": 0.34, "r²SCAN": 0.49, "PBEsol": 0.52}, "principal_values_in_HSE06_MHz": [-21.6, -21.1, -20.3], "axis_of_b_in_HSE06": "-0.21 -0.07 0.98", "quadrupole_coupling_eQVzz/h_MHz": {"HSE06": 26.6, "DD-PBE0": 26.7, "r²SCAN": 24.8, "PBEsol": 23.4}, "η_in_HSE06": 0.9}], "agreement_between_methods": {"about": "Each is against HSE06. The overlap is 1 − Σ|s − s′|/Σ(|s| + |s′|) over all atoms, and is 1 where their spins are the same. The counts and the mean are over the shells above that have a principal value of 5 MHz or more in HSE06, and the mean is of the changes' sizes, in the principal value whose axis lies nearest to that of HSE06's largest. DD-PBE0 has nearly HSE06's share of exact exchange in this host, so their agreement is little test.", "DD-PBE0": {"overlap_of_the_atoms'_spins": 0.99, "shells_with_the_same_sign_of_a": "7 of 7", "same_strongest_shell": true, "mean_change_in_the_largest_principal_value_percent": 1}, "r²SCAN": {"overlap_of_the_atoms'_spins": 0.89, "shells_with_the_same_sign_of_a": "7 of 7", "same_strongest_shell": true, "mean_change_in_the_largest_principal_value_percent": 5}, "PBEsol": {"overlap_of_the_atoms'_spins": 0.74, "shells_with_the_same_sign_of_a": "7 of 7", "same_strongest_shell": true, "mean_change_in_the_largest_principal_value_percent": 21}}, "host_crystal": {"space_group": "C2/m", "primitive_cell_Å": ["0.0000 3.0398 0.0000", "-1.3888 0.0000 5.6410", "6.1283 -1.5199 0.0022"], "supercell_matrix": [[-2, -2, -1], [-4, 1, 0], [1, -1, -2]], "nearest_image_Å": 12.6}, "run_times": ["a rough start in PBEsol or PBEsol+U, an HSE06 relaxation, and the couplings in HSE06 and then in the three other methods, in VASP (170 atoms): 8,394 s on 32 vCPUs (AMD EPYC)."]}